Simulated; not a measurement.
{"formula": "La4Au2N", "space_group": "Cmce", "property": "relaxed structure and formation energy", "method": {"name": "r²SCAN", "program": "our DFT code", "known_error": "On alloys and other crystals with few anions or none in our tests, it missed measured formation enthalpies by 0.05 eV per atom and volumes by 1.5% on average. Its competing phases and elements may have used any of our builds. Put on one zero, their energies agreed within 0.13 meV per atom in nine of ten, but about one magnetic run in fifty ended in another state."}, "notes": ["A learned potential took the relaxation's first steps, and DFT finished it. No distortion of lower symmetry was looked for, except any that an order of spins or orbitals brings, so the crystal may be unstable against one.", "The values with spin–orbit coupling rest on a further run, with no atom moved. All the others leave it out. In our tests on six compounds, our DFT code and VASP differed by 0.01 eV per atom on average in the coupling's effect on the formation energy.", "The hull is built from a list of measured and predicted phases of these elements, in the same method. Most of those were relaxed by a learned potential and then loosely by DFT, which in a few left the potential's cell as it was.", "In our tests the cohesive energies of 22 transition metals missed by 0.4 eV per atom on average, and a compound carries its elements' errors in proportion.", "The states at the Fermi level are averaged over about 0.1 eV.", "A label such as La1 counts that element's sites, in the structure's order.", "The formation energy is relative to double hcp La, fcc Au and N₂ molecules.", "Our list of phases has no other structure of this formula, so none was compared."], "values": {"formation_energy_eV_per_atom": -0.953, "energy_above_hull_meV_per_atom": 40, "cohesive_energy_eV_per_atom": 4.86, "band_gap_eV": 0.0, "states_at_fermi_level_per_eV_per_atom": 0.69, "unenhanced_sommerfeld_coefficient_mJ_per_K2_per_mol_of_atoms": 1.62, "density_g_per_cm3": 8.27, "volume_Å3_per_atom": 27.64, "magnetic_order": "none", "formation_energy_with_spin_orbit_eV_per_atom": -0.973, "band_gap_with_spin_orbit_eV": 0.0, "states_at_fermi_level_with_spin_orbit_per_eV_per_atom": 0.68, "dimensions_of_bonding": 3, "is_polar": false, "nearest_neighbours_Å": {"La–N": 2.59, "La–Au": 3.0}, "neighbours": {"La1": "2 N at 2.59 Å (166° apart), 4 Au (2 at 3.12 and 2 at 3.24 Å) and 8 La at 3.61 to 3.71 Å", "La2": "1 N at 2.61 Å, 4 Au (1 at 3.00, 1 at 3.07 and 2 at 3.69 Å) and 4 La (2 at 3.67 and 2 at 3.68 Å)", "Au": "8 La (6 at 3.00 to 3.24 and 2 at 3.69 Å) and 1 Au at 3.70 Å", "N": "6 La (4 at 2.59 and 2 at 2.61 Å) [NLa₆ octahedron]"}, "lowest_mixture_of_other_formulas": [{"formula": "La3AuN", "space_group": "Pnma", "share_of_atoms": 0.714, "formation_energy_eV_per_atom": -1.03, "structure_is_from": "OQMD"}, {"formula": "LaAu", "space_group": "Cmcm", "share_of_atoms": 0.286, "formation_energy_eV_per_atom": -0.9, "structure_is_from": "the Materials Project"}], "energy_above_that_mixture_meV_per_atom": 40}, "structure": {"cell": {"a": 7.221, "b": 14.675, "c": 7.302}, "sites": [["La", "8e", 0.25, 0.022, 0.25], ["La", "8f", 0, 0.1755, 0.9393], ["Au", "8f", 0, 0.1251, 0.5311], ["N", "4a", 0, 0, 0]], "relaxed_in": "r²SCAN", "before_relaxation": {"source": "a calculated one from the Alexandria database", "space_group": "Cmce", "cell": {"a": 7.19, "b": 14.791, "c": 7.33}, "sites": [["La", "8e", 0.25, 0.021, 0.25], ["La", "8f", 0, 0.1742, 0.9426], ["Au", "8f", 0, 0.1264, 0.5312], ["N", "4a", 0, 0, 0]]}}, "notes_on_the_results": {"notes": ["No lower state came from starting with parallel or opposed spins."]}, "run_times": {"relaxation_and_ground_state": ["The learned potential PET-MAD, first guess at the structure, which DFT may not use (14 atoms): 9 s on 4 vCPUs (AMD EPYC).", "Our DFT code, r²SCAN single point, 2 runs (14 atoms): 23 s (90 k-points, light settings) and 46 s (36 k-points, spin-polarised) on 4 vCPUs (AMD EPYC).", "Our DFT code, r²SCAN single point, 9 runs (14 atoms): from 16 s to 34 s (both of those: 90 k-points, spin-polarised, light settings) on 16 vCPUs (AMD EPYC), summing to 3.5 min.", "Our DFT code, r²SCAN relaxation, 2 runs (14 atoms): 15 s (96 k-points, 5 steps) and 29 s (300 k-points, 4 steps) on 16 vCPUs (AMD EPYC).", "Our DFT code, r²SCAN single point with band energies (14 atoms, 144 k-points, bands at 127 k-points): 32 s on 16 vCPUs (AMD EPYC).", "Our DFT code, r²SCAN single point with density of states (14 atoms, 48 k-points, 384-point k-mesh for the density of states): 17 s on 16 vCPUs (AMD EPYC).", "Our DFT code, r²SCAN+SOC single point with density of states (14 atoms, 48 k-points, 384-point k-mesh for the density of states): 79 s on 16 vCPUs (AMD EPYC).", "Together these used 1.8 vCPU-hours."]}}